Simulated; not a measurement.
{"property": "hyperfine couplings of a paramagnetic defect, as ESR and ENDOR would see them", "host": "β-Ga₂O₃", "formula": "Ga2O3", "defect": "Mg on a site of Ga next to Zn on a site of Ga", "symbol": "Mg_Ga–Zn_Ga", "charge": -1, "spin_S": "1/2", "lies_on": "site 1 of Ga's 2 kinds (4 O at a mean 1.84 Å in the crystal) and site 2 of Ga's 2 kinds (6 O at a mean 2.00 Å in the crystal)", "method": "Every coupling is calculated by DFT, and not measured, in the plane-wave PAW program VASP 6.6.1 (a patched build), with the tensors as in Szász, Hornos, Marsman and Gali (Phys. Rev. B 88, 075202). Each is under its method's name: the screened hybrid HSE06; DD-PBE0, an unscreened hybrid with a share of 1/ε∞ = 0.265 of exact exchange (with ε∞ from r²SCAN in our DFT code); the meta-GGA r²SCAN; or the GGA PBEsol. With less exact exchange a trapped carrier tends to spread further. The cell has 170 sites, on r²SCAN's lattice from our DFT code, with the Γ point alone, a cutoff of 405 eV and the PAW files Ga_d_GW, Mg_pv, O and Zn_GW. The starting structure and the spin came from an earlier search over sites, shapes and spins, in r²SCAN and HSE06 in our DFT code. HSE06 relaxed it at that spin, aiming at forces under 0.05 eV/Å. Each method was then made self-consistent at that one structure and spin, from HSE06's orbitals. The contact term includes VASP's perturbative term for the core's polarisation at O, which VASP finds with a GGA's potential in every method. It leaves out the frozen core's polarisation at Ga, Mg and Zn. The calculation is scalar-relativistic, with no spin–orbit coupling, and so has no g shift and no orbital term. It has no vibrations either. Nuclear spins, moments and abundances are from EasySpin's table, after Stone (IAEA INDC(NDS)-0658 and 0650). For Zn the quadrupole moment is from Stone's later table (INDC(NDS)-0833).", "lab_check": "For nuclei other than transition-metal guests' own, the method passed its check against 73 measured couplings of 45 centres: HSE06's median error in a coupling's size was 7%, with 65 within 30%. DD-PBE0's was 7%, r²SCAN's 10% and PBEsol's 19%. HSE06's median error in 16 measured quadrupole couplings' sizes was 8%, and 58 of 71 centres had the point group of their source's model. Signs weren't checked, and many of the measured values were read from abstracts or from others' tables. Another 8 measured centres have no finished calculation.", "known_error": "In tests in HSE06 on a few centres, the largest coupling of the atom with the most spin changed by up to 7% in a cell twice as large (5 centres, in SiC, AlN, Si₃N₄ and HfO₂), by up to 3% with a higher cutoff and finer grids (9 centres), and by under 1% when relaxed further (10). In the first two of those tests, weaker couplings changed by up to 11% and 6%. All of those were at the Γ point. For five more centres in smaller cells of InGaZnO₄, In₂O₃ and ZnO, three of them at a mean-value point, the higher cutoff and finer grids changed none by over 4%. In narrower gaps the spin reaches further, and the errors are larger: for Se⁺ in Si, in PBEsol, 512 sites on a mesh changed the nearest Si's coupling by about 20%, and a weaker one by over a factor of two. Each PAW file was tested on a few small radicals or free ions, against all-electron X2C in PySCF in the same functional, with the coupling's operator by our own code. Each isotope below has VASP's error in a for the worst test with s-like spin, and for the worst with pure p or d spin, whose a comes from polarisation alone, where there was such a test. Those errors are percentages of the all-electron HSE06 value, and a positive one lies on the side away from zero. With p or d spin, much of r²SCAN's and PBEsol's difference from HSE06 in a is this error in the core's treatment, so b and the atoms' spins compare the functionals more fairly. The field gradients weren't tested in that way. Quadrupole couplings of B, Zn, Ga, Ge and In may be somewhat off. Searching 61 defects again, with three times the random moves, found a lower state at 7 of their 183 stable charges (4%).", "definitions": "Couplings are for H = S·A·I, with the state's whole spin S, and include the sign of the isotope's magnetic moment. The isotropic part a is the contact term. The axial part b is half of the dipolar principal value of largest size, so an axial tensor has a + 2b along its axis and a − b across it. At g = 2, 28.0 MHz splits a line by 1 mT. Vzz is the electric field gradient's principal value of largest size, and η is |Vxx − Vyy|/|Vzz|. In the methods other than HSE06, b and Vzz are from the principal values whose axes lie nearest to HSE06's. An atom's spin is the net spin, in electrons, of all the space that is nearer to it than to any other atom, so a vacancy's is shared among its neighbours. The parts by angular momentum are those within its PAW sphere, which misses much of a diffuse orbital and can take in some of a neighbour's. Places are in Å from the defect's middle. They and the axes are in the Cartesian frame of the primitive cell below. A small v is a vacancy.", "structure_in_HSE06": {"in_words": "One Mg lies on a 6-fold site of Ga, with 6 O at 2.01 to 2.14 Å. One Zn lies on a 4-fold site of Ga, with 4 O at 1.89 to 1.99 Å. Those two atoms are 3.53 Å apart.", "atoms_as_element_x_y_z_spin": ["Mg -1.54 -0.80 -0.33 0.00", "Zn 1.54 0.80 0.33 0.00", "O 1.95 0.72 2.18 0.01", "O 0.42 2.31 -0.01 0.00", "O 2.87 0.72 -1.07 0.00", "O 0.51 -0.86 -0.06 0.81", "O -1.84 0.78 0.88 0.01", "O -1.82 -2.38 0.88 0.01", "O -3.43 -0.80 -1.06 0.00", "O -1.32 0.78 -1.74 0.00", "O -1.32 -2.39 -1.74 0.00"]}, "spin_on_all_atoms_by_element": {"HSE06": {"Ga": -0.01, "Mg": 0.0, "O": 1.01, "Zn": 0.01}, "DD-PBE0": {"Ga": -0.01, "Mg": 0.0, "O": 1.01, "Zn": 0.0}, "r²SCAN": {"Ga": -0.02, "Mg": 0.0, "O": 1.01, "Zn": 0.01}, "PBEsol": {"Ga": -0.01, "Mg": 0.0, "O": 0.99, "Zn": 0.02}}, "isotopes": {"⁶⁷Zn": {"I": "5/2", "γ/2π_MHz/T": 2.669, "Q_barn": 0.122, "natural_abundance_percent": 4.1, "tests_on_radicals": {"with s-like spin": {"all_electron_a_in_HSE06_MHz": 577, "VASP's_error_percent": {"HSE06": -2, "r²SCAN": -1, "PBEsol": 0}}, "VASP's_error_in_b_in_HSE06_percent": 3}}, "²⁵Mg": {"I": "5/2", "γ/2π_MHz/T": -2.608, "Q_barn": 0.199, "natural_abundance_percent": 10.0, "tests_on_radicals": {"with s-like spin": {"all_electron_a_in_HSE06_MHz": -177, "VASP's_error_percent": {"HSE06": 0, "r²SCAN": -6, "PBEsol": 0}}, "VASP's_error_in_b_in_HSE06_percent": 1}}, "¹⁷O": {"I": "5/2", "γ/2π_MHz/T": -5.774, "Q_barn": -0.0256, "natural_abundance_percent": 0.038, "tests_on_radicals": {"with s-like spin": {"all_electron_a_in_HSE06_MHz": -275, "VASP's_error_percent": {"HSE06": 3, "r²SCAN": 15, "PBEsol": 6}}, "with pure p spin": {"all_electron_a_in_HSE06_MHz": -58.8, "VASP's_error_percent": {"HSE06": 5, "r²SCAN": 69, "PBEsol": 19}}, "VASP's_error_in_b_in_HSE06_percent": 2}}, "⁶⁹Ga": {"I": "3/2", "γ/2π_MHz/T": 10.248, "Q_barn": 0.171, "natural_abundance_percent": 60.108, "tests_on_radicals": {"with s-like spin": {"all_electron_a_in_HSE06_MHz": 1783, "VASP's_error_percent": {"HSE06": -1, "r²SCAN": -3, "PBEsol": 0}}, "with pure p spin": {"all_electron_a_in_HSE06_MHz": -310, "VASP's_error_percent": {"HSE06": 22, "r²SCAN": 31, "PBEsol": 5}}, "VASP's_error_in_b_in_HSE06_percent": -2}}}, "about_the_shells": "No symmetry was imposed on the runs. The approximate point group has those of the crystal's operations that keep the nearby atoms within 0.07 Å (0.2 Å in a flexible network, if its bonds match), and the main spins and their couplings within 15%, in HSE06 or on a mesh if one was run. Spins and tensors are averaged over it, since the supercell and its k-point often have less symmetry than the defect. Where they split like nuclei by more than that, the group found is too low. A shell is the nuclei of one element that lie about as far from the defect's middle and whose principal values match within about 5% of the largest, by symmetry or by chance. Its values are their mean, and its place, neighbours and axis are those of one of them. Only the defect's own atoms, those with the most spin and the most strongly coupled are given, and none that lies nearly as close to the defect's image in the next cell. The values are for one frozen structure, whose spin can be gathered on fewer atoms than ESR finds. A real centre that hops or tunnels between like distortions shows their average, and one on another of the host's sites may differ.", "approximate_point_group": "C1", "shells": [{"nucleus": "⁶⁷Zn", "count": 1, "role": "the defect's own", "place_Å": "1.54 0.80 0.33", "from_the_nearest_atom_with_the_most_spin_Å": 1.99, "neighbours": "4 O at 1.89 to 1.99 Å", "spin_on_each_atom": {"HSE06": 0.005, "DD-PBE0": 0.004, "r²SCAN": 0.014, "PBEsol": 0.02}, "spin_in_its_sphere_in_HSE06": {"s": -0.003, "p": -0.006, "d": 0.014}, "isotropic_a_MHz": {"HSE06": -12.9, "DD-PBE0": -12.7, "r²SCAN": -14.1, "PBEsol": -12.9}, "axial_b_MHz": {"HSE06": -1.56, "DD-PBE0": -1.51, "r²SCAN": -2.51, "PBEsol": -2.93}, "principal_values_in_HSE06_MHz": [-16.0, -11.6, -11.1], "axis_of_b_in_HSE06": "-0.63 0.77 -0.09", "quadrupole_coupling_eQVzz/h_MHz": {"HSE06": 20.2, "DD-PBE0": 20.4, "r²SCAN": 19.0, "PBEsol": 16.7}, "η_in_HSE06": 0.45}, {"nucleus": "²⁵Mg", "count": 1, "role": "the defect's own", "place_Å": "-1.54 -0.80 -0.33", "from_the_nearest_atom_with_the_most_spin_Å": 2.07, "neighbours": "6 O at 2.01 to 2.14 Å", "spin_on_each_atom": {"HSE06": -0.004, "DD-PBE0": -0.004, "r²SCAN": -0.004, "PBEsol": -0.003}, "spin_in_its_sphere_in_HSE06": {"s": -0.001, "p": -0.001}, "isotropic_a_MHz": {"HSE06": 2.2, "DD-PBE0": 2.17, "r²SCAN": 2.14, "PBEsol": 1.94}, "axial_b_MHz": {"HSE06": -0.28, "DD-PBE0": -0.28, "r²SCAN": -0.2, "PBEsol": -0.18}, "principal_values_in_HSE06_MHz": [2.47, 2.47, 1.65], "axis_of_b_in_HSE06": "0.99 -0.03 0.14", "quadrupole_coupling_eQVzz/h_MHz": {"HSE06": -4.1, "DD-PBE0": -4.11, "r²SCAN": -3.53, "PBEsol": -2.94}, "η_in_HSE06": 0.75}, {"nucleus": "¹⁷O", "count": 1, "role": "the one with the most spin in HSE06", "place_Å": "0.51 -0.86 -0.06", "neighbours": "1 Ga at 1.88 Å, 1 Zn at 1.99 Å and 1 Mg at 2.07 Å", "spin_on_each_atom": {"HSE06": 0.807, "DD-PBE0": 0.82, "r²SCAN": 0.7, "PBEsol": 0.557}, "spin_in_its_sphere_in_HSE06": {"s": 0.013, "p": 0.658}, "isotropic_a_MHz": {"HSE06": -58.8, "DD-PBE0": -60.1, "r²SCAN": -95.9, "PBEsol": -27.8}, "core's_part_of_a_in_HSE06_MHz": 105, "axial_b_MHz": {"HSE06": -123, "DD-PBE0": -125, "r²SCAN": -108, "PBEsol": -84.5}, "principal_values_in_HSE06_MHz": [-305, 65.1, 63.8], "axis_of_b_in_HSE06": "-0.24 0.01 0.97", "quadrupole_coupling_eQVzz/h_MHz": {"HSE06": -12.3, "DD-PBE0": -12.5, "r²SCAN": -9.94, "PBEsol": -6.46}, "η_in_HSE06": 0.29}, {"nucleus": "⁶⁹Ga", "count": 1, "place_Å": "1.53 -2.39 0.32", "from_the_nearest_atom_with_the_most_spin_Å": 1.88, "neighbours": "4 O at 1.81 to 1.88 Å", "spin_on_each_atom": {"HSE06": -0.006, "DD-PBE0": -0.006, "r²SCAN": -0.006, "PBEsol": -0.004}, "spin_in_its_sphere_in_HSE06": {"s": -0.005, "p": -0.01, "d": 0.005}, "isotropic_a_MHz": {"HSE06": -78.0, "DD-PBE0": -77.6, "r²SCAN": -77.7, "PBEsol": -63.8}, "axial_b_MHz": {"HSE06": -1.33, "DD-PBE0": -1.35, "r²SCAN": -1.5, "PBEsol": -1.39}, "principal_values_in_HSE06_MHz": [-80.6, -77.7, -75.6], "quadrupole_coupling_eQVzz/h_MHz": {"HSE06": 25.2, "DD-PBE0": 25.6, "r²SCAN": 21.9, "PBEsol": 19.0}, "η_in_HSE06": 0.84}, {"nucleus": "¹⁷O", "count": 1, "place_Å": "1.00 -0.80 -2.54", "from_the_nearest_atom_with_the_most_spin_Å": 2.53, "neighbours": "3 Ga at 1.86 to 1.99 Å", "spin_on_each_atom": {"HSE06": 0.122, "DD-PBE0": 0.116, "r²SCAN": 0.149, "PBEsol": 0.162}, "spin_in_its_sphere_in_HSE06": {"s": 0.005, "p": 0.11}, "isotropic_a_MHz": {"HSE06": -30.2, "DD-PBE0": -30.2, "r²SCAN": -34.7, "PBEsol": -20.3}, "core's_part_of_a_in_HSE06_MHz": 18.2, "axial_b_MHz": {"HSE06": -21.5, "DD-PBE0": -20.6, "r²SCAN": -25.3, "PBEsol": -26.0}, "principal_values_in_HSE06_MHz": [-73.2, -8.68, -8.62], "axis_of_b_in_HSE06": "-0.20 -0.02 0.98", "quadrupole_coupling_eQVzz/h_MHz": {"HSE06": 3.58, "DD-PBE0": 3.69, "r²SCAN": 3.04, "PBEsol": 3.04}, "η_in_HSE06": 0.03}, {"nucleus": "⁶⁹Ga", "count": 1, "place_Å": "0.03 -2.33 -2.98", "from_the_nearest_atom_with_the_most_spin_Å": 3.3, "neighbours": "4 O at 1.83 to 1.86 Å", "spin_on_each_atom": {"HSE06": -0.002, "DD-PBE0": -0.002, "r²SCAN": -0.002, "PBEsol": -0.001}, "spin_in_its_sphere_in_HSE06": {"s": -0.001, "p": -0.002, "d": 0.001}, "isotropic_a_MHz": {"HSE06": -15.4, "DD-PBE0": -14.7, "r²SCAN": -21.5, "PBEsol": -20.5}, "axial_b_MHz": {"HSE06": 0.5, "DD-PBE0": 0.49, "r²SCAN": 0.63, "PBEsol": 0.68}, "principal_values_in_HSE06_MHz": [-16.0, -15.8, -14.4], "axis_of_b_in_HSE06": "-0.05 0.33 0.94", "quadrupole_coupling_eQVzz/h_MHz": {"HSE06": -18.4, "DD-PBE0": -18.4, "r²SCAN": -18.0, "PBEsol": -17.9}, "η_in_HSE06": 0.51}, {"nucleus": "⁶⁹Ga", "count": 1, "place_Å": "0.04 0.74 -2.98", "from_the_nearest_atom_with_the_most_spin_Å": 3.36, "neighbours": "4 O at 1.83 to 1.87 Å", "spin_on_each_atom": {"HSE06": -0.002, "DD-PBE0": -0.002, "r²SCAN": -0.002, "PBEsol": -0.001}, "spin_in_its_sphere_in_HSE06": {"s": -0.001, "p": -0.002, "d": 0.001}, "isotropic_a_MHz": {"HSE06": -14.4, "DD-PBE0": -13.8, "r²SCAN": -19.6, "PBEsol": -18.4}, "axial_b_MHz": {"HSE06": 0.45, "DD-PBE0": 0.45, "r²SCAN": 0.57, "PBEsol": 0.66}, "principal_values_in_HSE06_MHz": [-15.0, -14.7, -13.5], "axis_of_b_in_HSE06": "-0.06 -0.30 0.95", "quadrupole_coupling_eQVzz/h_MHz": {"HSE06": -17.8, "DD-PBE0": -17.8, "r²SCAN": -17.5, "PBEsol": -17.4}, "η_in_HSE06": 0.68}, {"nucleus": "⁶⁹Ga", "count": 1, "place_Å": "2.98 -0.77 -2.39", "from_the_nearest_atom_with_the_most_spin_Å": 3.4, "neighbours": "6 O at 1.94 to 2.10 Å", "spin_on_each_atom": {"HSE06": -0.001, "DD-PBE0": -0.001, "r²SCAN": -0.002, "PBEsol": -0.001}, "spin_in_its_sphere_in_HSE06": {"s": -0.001, "p": -0.001}, "isotropic_a_MHz": {"HSE06": -10.8, "DD-PBE0": -10.3, "r²SCAN": -14.7, "PBEsol": -14.7}, "axial_b_MHz": {"HSE06": 0.4, "DD-PBE0": 0.41, "r²SCAN": 0.4, "PBEsol": 0.33}, "principal_values_in_HSE06_MHz": [-11.3, -11.1, -9.95], "axis_of_b_in_HSE06": "-0.65 -0.05 0.76", "quadrupole_coupling_eQVzz/h_MHz": {"HSE06": -13.4, "DD-PBE0": -13.5, "r²SCAN": -12.9, "PBEsol": -12.6}, "η_in_HSE06": 0.36}], "agreement_between_methods": {"about": "Each is against HSE06. The overlap is 1 − Σ|s − s′|/Σ(|s| + |s′|) over all atoms, and is 1 where their spins are the same. The counts and the mean are over the shells above that have a principal value of 5 MHz or more in HSE06, and the mean is of the changes' sizes, in the principal value whose axis lies nearest to that of HSE06's largest. DD-PBE0 has nearly HSE06's share of exact exchange in this host, so their agreement is little test.", "DD-PBE0": {"overlap_of_the_atoms'_spins": 0.99, "shells_with_the_same_sign_of_a": "7 of 7", "same_strongest_shell": true, "mean_change_in_the_largest_principal_value_percent": 3}, "r²SCAN": {"overlap_of_the_atoms'_spins": 0.89, "shells_with_the_same_sign_of_a": "7 of 7", "same_strongest_shell": true, "mean_change_in_the_largest_principal_value_percent": 22}, "PBEsol": {"overlap_of_the_atoms'_spins": 0.76, "shells_with_the_same_sign_of_a": "7 of 7", "same_strongest_shell": true, "mean_change_in_the_largest_principal_value_percent": 25}}, "host_crystal": {"space_group": "C2/m", "primitive_cell_Å": ["0.0000 3.0398 0.0000", "-1.3888 0.0000 5.6410", "6.1283 -1.5199 0.0022"], "supercell_matrix": [[-2, -2, -1], [-4, 1, 0], [1, -1, -2]], "nearest_image_Å": 12.6}, "run_times": ["a rough start in PBEsol or PBEsol+U, an HSE06 relaxation, and the couplings in HSE06 and then in the three other methods, in VASP (170 atoms): 8,887 s on 32 vCPUs (Intel Xeon)."]}